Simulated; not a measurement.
{"material": "amorphous SiO₂/largely crystalline HfO₂ with an oxide layer of 75% Ta and 25% Mo", "family": "dipole layers between amorphous silica and largely crystalline hafnia", "design": {"dopant": "Mo", "codopant": "Ta", "share": 75}, "added_cations_1e14_per_cm2": {"Mo": 1.81, "Ta": 5.44}, "method": "Learned potentials made this structure. NEP89 quenched the two films, and PET-MAD relaxed them, and then, with every mass set to 25 u, melted the middle of the stack at 5000 K, held it at 3200 K for 4.5 ps, cooled it to 1400 K in 9 ps and then to 100 K, and relaxed it. r²SCAN at 500 eV (PAW, Γ point, dipole correction) then relaxed it for up to 12 steps, towards 0.12 eV/Å. Atoms tagged 0 stayed where the potentials put them, and those tagged 2 moved as one body. The undoped stacks' and crystalline oxides' values were calculated beforehand in the DFT code, with the same PAW files. A threshold shift is the vacuum step of a blank, which is the same stack with a layer of HfO₂, less this stack's.", "check_against_measurements": "This method missed its check: for six elements, differences between mean shifts were 0.32 V off, where 0.25 was allowed and predicting no change gives 0.44. That supports a large change's direction, and not its size. The other quantities are unchecked. No measured shift was compared for Mo.", "limits": "There is no silicon channel, gate metal or fixed charge, and the layer was put at the interface by hand. The potentials have no explicit long-range electrostatics. PET-MAD's energies favour large dipoles more than r²SCAN's do, so it probably exaggerates differences between layers. The slab's free faces can set its gap. The melt's height is fixed by an assumed volume for each oxide, which the added thickness mostly repeats.", "note": "This is one small glass. Its step scatters from glass to glass by 0.6 to 1.2 V, depending on the layer, so only the mean of many is a prediction. A state's shares are as the DFT code divides it among the atoms, and another division would give other shares.", "zero_of_the_shifts": "The blank only adds HfO₂ to HfO₂, which should shift nothing, yet its vacuum step lies 0.26 ± 0.05 V from that of the stack with no layer, for an unknown cause. So the zero of these shifts is unsure by about that much, and those from the blank were mostly more negative than the measured ones.", "threshold_shift_of_all_cells_V": {"mean": -0.332, "standard_error": 0.071, "cells": 123, "mean_from_the_stack_with_no_layer": -0.061}, "r2SCAN": {"vacuum_step_hafnia_less_silica_eV": 0.263, "slab_gap_eV": 2.476, "highest_filled_state_shares": {"O": 0.95, "Si": 0.0, "Hf": 0.05, "Ta": 0.0, "Mo": 0.0}, "lowest_empty_state_shares": {"O": 0.39, "Si": 0.01, "Hf": 0.02, "Ta": 0.01, "Mo": 0.58}, "threshold_shift_V": -1.691, "largest_force_left_eV_per_angstrom": 0.076, "dopants": {"Mo": {"effective_coordination_number": 3.93, "oxygen_bond_angstrom": 1.803, "share_of_its_oxygens_on_Si": 0.22, "share_of_its_oxygens_on_Hf": 0.44}, "Ta": {"effective_coordination_number": 5.06, "oxygen_bond_angstrom": 1.934, "share_of_its_oxygens_on_Si": 0.32, "share_of_its_oxygens_on_Hf": 0.52}}, "Si_O_Si_bridges": 40, "oxygens_on_one_Si": 15, "O_O_bonds": 0}, "structure_from_the_learned_potentials": {"cell_angstrom": [10.5, 10.5, 30.0], "elements": "O Si Si Si O O O Si O O O Si Si O Si O Si Si Si O Si O O Si O O O Si Si O O O O O Si O O Si O O Si O O O O Si O O Si O O O O Si O Si O O O Si Si O O Si O O O O O O O O O O O O O O O Hf O O O Hf O O O Hf O O Hf O Hf O O O O Hf O O O Hf O O Hf O O Hf Hf Hf O O O Hf O Hf O O O O O Hf Hf Hf Hf O O O Hf Hf O O Hf O O O Hf Hf Hf O Hf O O O O O O O Ta O Ta O O O O O O O Mo O O Ta Mo O O Ta O O O Ta O Ta O", "tags": "00111100000110111001000110100110001110100111110011010100111110001101111012212111111212121221211121122221122121122121221212122111122212221121222111111111111111111111111111111", "positions_angstrom": [[3.377, 3.662, 5.879], [4.443, 4.417, 6.863], [7.392, 6.844, 8.821], [4.37, 1.787, 11.73], [8.081, 6.902, 12.801], [0.589, 7.876, 12.497], [4.053, 10.207, 8.328], [3.452, 9.07, 7.325], [10.32, 10.194, 5.693], [0.429, 7.787, 6.976], [9.6, 4.135, 7.19], [0.186, 8.876, 15.542], [5.176, 10.402, 9.412], [0.727, 4.237, 5.235], [4.12, 6.154, 14.72], [5.429, 1.874, 12.954], [1.479, 8.22, 11.215], [1.226, 7.245, 8.324], [0.24, 4.218, 8.309], [3.967, 5.971, 13.117], [5.361, 7.169, 6.807], [0.87, 9.965, 8.148], [9.397, 2.346, 5.202], [8.002, 9.418, 9.624], [0.796, 1.298, 9.981], [4.699, 8.564, 6.421], [8.103, 2.311, 13.427], [9.644, 3.925, 5.604], [10.428, 0.563, 8.823], [1.764, 9.798, 11.199], [9.111, 0.028, 9.573], [4.219, 6.012, 6.74], [7.773, 5.666, 7.835], [6.551, 6.678, 5.815], [1.329, 0.833, 11.485], [4.928, 0.464, 10.826], [10.276, 3.821, 9.776], [0.819, 9.331, 6.647], [4.581, 3.041, 10.742], [2.749, 7.837, 8.162], [1.814, 3.294, 6.082], [8.352, 8.157, 8.682], [0.213, 0.977, 12.625], [1.277, 9.813, 14.652], [6.379, 2.872, 15.354], [4.228, 6.675, 11.694], [6.019, 4.172, 6.47], [0.948, 5.666, 8.42], [6.67, 1.911, 14.056], [6.639, 10.117, 8.956], [9.992, 1.498, 7.569], [7.633, 8.925, 11.107], [1.41, 1.772, 5.671], [3.822, 4.258, 9.978], [2.364, 9.515, 6.197], [7.235, 5.285, 6.325], [5.575, 7.586, 11.873], [2.27, 4.389, 10.399], [0.782, 7.801, 9.788], [0.745, 4.336, 11.012], [7.158, 7.43, 11.605], [4.112, 3.984, 8.388], [5.928, 7.349, 8.335], [10.37, 1.303, 5.988], [7.383, 6.403, 10.359], [0.777, 3.333, 12.226], [1.483, 3.366, 7.68], [6.852, 9.369, 19.144], [7.901, 5.406, 16.468], [0.068, 5.689, 11.543], [4.53, 5.62, 10.497], [8.346, 4.826, 5.209], [10.022, 7.624, 14.786], [3.325, 5.311, 22.981], [10.324, 0.06, 22.978], [10.274, 9.647, 19.259], [6.824, 7.838, 22.79], [1.626, 3.903, 20.798], [1.581, 6.616, 21.125], [3.35, 7.955, 20.611], [5.042, 6.769, 21.099], [1.339, 0.674, 17.338], [2.666, 6.993, 18.882], [10.325, 3.837, 24.366], [1.355, 1.369, 21.068], [8.573, 2.543, 24.738], [8.669, 1.457, 21.136], [1.574, 1.174, 23.26], [3.358, 1.448, 19.323], [5.074, 7.796, 24.746], [3.325, 3.836, 24.363], [7.234, 6.591, 18.884], [5.076, 1.173, 23.26], [3.1, 1.519, 14.378], [10.201, 6.684, 19.252], [4.997, 9.228, 20.801], [3.323, 2.585, 22.777], [10.345, 2.818, 20.656], [3.265, 9.46, 18.89], [1.578, 4.984, 24.797], [3.324, 0.058, 22.975], [8.574, 6.429, 23.278], [1.574, 2.543, 24.731], [5.216, 3.96, 20.742], [10.076, 2.649, 13.633], [8.575, 10.24, 24.794], [10.325, 5.313, 22.985], [6.706, 7.935, 20.62], [10.324, 9.093, 24.373], [1.624, 0.188, 19.438], [1.004, 8.391, 16.838], [5.075, 2.542, 24.732], [10.317, 2.588, 22.779], [6.811, 2.882, 20.697], [5.075, 4.982, 24.796], [8.451, 0.089, 19.645], [10.316, 7.84, 22.791], [8.572, 7.797, 24.752], [5.46, 4.692, 17.259], [6.823, 2.586, 22.778], [7.539, 3.895, 18.779], [8.574, 1.176, 23.263], [3.528, 2.946, 20.677], [5.077, 6.425, 23.274], [6.826, 3.835, 24.366], [5.067, 1.438, 21.177], [8.249, 0.543, 17.572], [8.897, 2.789, 16.526], [5.068, 0.193, 19.414], [3.325, 9.092, 24.369], [6.827, 5.312, 22.982], [1.576, 10.238, 24.791], [10.362, 8.146, 20.688], [5.074, 10.238, 24.792], [1.572, 7.797, 24.744], [8.576, 4.984, 24.798], [2.947, 8.141, 17.198], [1.506, 5.389, 19.377], [6.825, 9.091, 24.372], [1.658, 9.17, 20.857], [1.575, 6.426, 23.274], [6.826, 0.058, 22.978], [3.322, 7.836, 22.789], [8.474, 6.594, 21.127], [1.837, 4.945, 17.199], [9.902, 4.775, 13.975], [10.166, 1.635, 18.913], [5.65, 6.454, 15.178], [10.005, 1.272, 16.948], [8.524, 9.087, 21.01], [8.688, 5.415, 19.594], [4.897, 7.536, 17.664], [3.345, 4.262, 18.989], [3.171, 7.238, 15.411], [6.742, 1.421, 19.36], [10.242, 4.277, 19.121], [3.192, 2.475, 16.79], [0.486, 1.906, 15.336], [2.265, 0.611, 15.515], [3.416, 9.955, 16.177], [7.244, 8.288, 16.392], [7.254, 3.77, 16.855], [3.42, 4.138, 17.089], [3.728, 4.688, 15.324], [5.527, 0.147, 17.291], [6.335, 6.686, 16.968], [2.972, 7.566, 11.273], [8.594, 4.054, 21.004], [2.8, 1.52, 11.827], [7.021, 10.138, 16.446], [6.824, 0.4, 14.729], [9.898, 6.472, 13.217], [9.608, 10.074, 15.921]]}, "structure_after_r2SCAN": {"cell_angstrom": [10.5, 10.5, 30.0], "elements": "O Si Si Si O O O Si O O O Si Si O Si O Si Si Si O Si O O Si O O O Si Si O O O O O Si O O Si O O Si O O O O Si O O Si O O O O Si O Si O O O Si Si O O Si O O O O O O O O O O O O O O O Hf O O O Hf O O O Hf O O Hf O Hf O O O O Hf O O O Hf O O Hf O O Hf Hf Hf O O O Hf O Hf O O O O O Hf Hf Hf Hf O O O Hf Hf O O Hf O O O Hf Hf Hf O Hf O O O O O O O Ta O Ta O O O O O O O Mo O O Ta Mo O O Ta O O O Ta O Ta O", "tags": "00111100000110111001000110100110001110100111110011010100111110001101111012212111111212121221211121122221122121122121221212122111122212221121222111111111111111111111111111111", "positions_angstrom": [[3.377, 3.662, 5.879], [4.443, 4.417, 6.863], [7.383, 6.83, 8.828], [4.273, 1.666, 11.73], [8.076, 6.761, 12.761], [0.606, 7.702, 12.507], [4.053, 10.207, 8.328], [3.452, 9.07, 7.325], [10.32, 10.194, 5.693], [0.429, 7.787, 6.976], [9.6, 4.135, 7.19], [-0.038, 8.68, 15.552], [5.148, 10.355, 9.442], [0.727, 4.237, 5.235], [3.82, 5.903, 14.697], [5.323, 1.749, 12.94], [1.466, 8.146, 11.233], [1.226, 7.245, 8.324], [0.24, 4.218, 8.309], [3.738, 5.846, 13.076], [5.361, 7.169, 6.807], [0.87, 9.965, 8.148], [9.397, 2.346, 5.202], [7.998, 9.385, 9.666], [0.782, 1.267, 9.995], [4.699, 8.564, 6.421], [7.97, 2.103, 13.487], [9.644, 3.925, 5.604], [10.428, 0.563, 8.823], [1.681, 9.731, 11.24], [9.109, -0.005, 9.561], [4.219, 6.012, 6.74], [7.773, 5.666, 7.835], [6.551, 6.678, 5.815], [1.243, 0.767, 11.515], [4.814, 0.314, 10.87], [10.242, 3.757, 9.739], [0.819, 9.331, 6.647], [4.522, 2.878, 10.686], [2.749, 7.837, 8.162], [1.814, 3.294, 6.082], [8.35, 8.134, 8.707], [0.078, 0.824, 12.619], [1.033, 9.617, 14.679], [6.118, 2.586, 15.349], [4.164, 6.575, 11.713], [6.019, 4.172, 6.47], [0.948, 5.666, 8.42], [6.52, 1.672, 14.064], [6.625, 10.097, 9.029], [9.992, 1.498, 7.569], [7.596, 8.838, 11.126], [1.41, 1.772, 5.671], [3.79, 4.149, 9.986], [2.364, 9.515, 6.197], [7.235, 5.285, 6.325], [5.547, 7.42, 11.946], [2.234, 4.232, 10.392], [0.764, 7.779, 9.788], [0.712, 4.174, 11.012], [7.121, 7.331, 11.617], [4.112, 3.984, 8.388], [5.928, 7.349, 8.335], [10.37, 1.303, 5.988], [7.338, 6.339, 10.342], [0.667, 3.13, 12.187], [1.483, 3.366, 7.68], [6.505, 9.056, 19.099], [7.596, 5.111, 16.479], [0.076, 5.549, 11.524], [4.485, 5.5, 10.537], [8.346, 4.826, 5.209], [9.883, 7.412, 14.756], [2.958, 4.969, 22.941], [9.956, -0.282, 22.938], [9.925, 9.33, 19.239], [6.456, 7.496, 22.751], [1.281, 3.578, 20.746], [1.215, 6.281, 21.07], [3.008, 7.629, 20.589], [4.689, 6.444, 21.053], [1.02, 0.405, 17.33], [2.345, 6.664, 18.85], [9.957, 3.495, 24.326], [0.998, 1.044, 21.029], [8.205, 2.201, 24.698], [8.308, 1.133, 21.098], [1.207, 0.831, 23.22], [3.008, 1.126, 19.278], [4.706, 7.453, 24.706], [2.958, 3.493, 24.323], [6.893, 6.282, 18.854], [4.708, 0.83, 23.22], [2.96, 1.178, 14.358], [9.848, 6.372, 19.207], [4.656, 8.906, 20.758], [2.955, 2.242, 22.737], [9.994, 2.503, 20.63], [2.935, 9.14, 18.869], [1.211, 4.641, 24.757], [2.957, -0.285, 22.935], [8.207, 6.087, 23.238], [1.206, 2.201, 24.691], [4.854, 3.631, 20.702], [9.938, 2.469, 13.638], [8.207, 9.898, 24.754], [9.958, 4.971, 22.945], [6.348, 7.617, 20.578], [9.956, 8.75, 24.333], [1.277, -0.141, 19.414], [0.709, 8.157, 16.87], [4.707, 2.2, 24.692], [9.949, 2.246, 22.739], [6.455, 2.558, 20.672], [4.707, 4.64, 24.756], [8.102, -0.231, 19.612], [9.948, 7.497, 22.752], [8.204, 7.454, 24.713], [5.121, 4.396, 17.222], [6.456, 2.244, 22.738], [7.18, 3.588, 18.772], [8.206, 0.834, 23.223], [3.173, 2.61, 20.641], [4.709, 6.082, 23.234], [6.458, 3.493, 24.326], [4.713, 1.11, 21.129], [7.933, 0.264, 17.533], [8.611, 2.536, 16.515], [4.727, -0.121, 19.372], [2.957, 8.749, 24.33], [6.459, 4.969, 22.943], [1.208, 9.896, 24.751], [10.01, 7.823, 20.653], [4.706, 9.896, 24.752], [1.204, 7.454, 24.705], [8.209, 4.642, 24.758], [2.639, 7.84, 17.2], [1.166, 5.061, 19.325], [6.457, 8.748, 24.332], [1.31, 8.843, 20.824], [1.207, 6.083, 23.234], [6.458, -0.284, 22.938], [2.955, 7.494, 22.749], [8.128, 6.271, 21.092], [1.543, 4.691, 17.121], [9.838, 4.59, 13.93], [9.806, 1.327, 18.891], [5.354, 6.173, 15.161], [9.703, 1.008, 16.926], [8.163, 8.761, 20.969], [8.347, 5.102, 19.571], [4.588, 7.235, 17.644], [2.996, 3.905, 18.919], [2.863, 6.979, 15.387], [6.396, 1.108, 19.317], [9.898, 3.959, 19.086], [2.88, 2.181, 16.704], [0.265, 1.681, 15.341], [2.06, 0.397, 15.541], [3.129, 9.678, 16.211], [6.953, 8.0, 16.372], [6.945, 3.474, 16.862], [3.115, 3.856, 17.031], [3.396, 4.426, 15.244], [5.239, -0.124, 17.234], [6.038, 6.414, 16.945], [2.988, 7.542, 11.216], [8.248, 3.735, 20.978], [2.706, 1.455, 11.861], [6.729, 9.859, 16.397], [6.616, 0.135, 14.668], [9.873, 6.297, 13.194], [9.33, 9.827, 15.888]]}, "run_times": ["melt and quench of 2 cells with the learned potential PET-MAD, 64 runs (173 atoms): 2,261 to 5,002 s each on 4 vCPUs (AMD EPYC, Intel Xeon).", "r²SCAN relaxation, 128 runs (173 atoms): 143 to 1,154 s each on 16 vCPUs (AMD EPYC, Intel Xeon).", "HSE06 single point, 4 runs (173 atoms): 465 to 1,065 s each on 16 vCPUs (AMD EPYC, Intel Xeon)."]}